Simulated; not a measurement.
{"material": "amorphous SiO₂/largely crystalline HfO₂ with an oxide layer of 75% Pa and 25% V", "family": "dipole layers between amorphous silica and largely crystalline hafnia", "design": {"dopant": "V", "codopant": "Pa", "share": 75}, "added_cations_1e14_per_cm2": {"Pa": 5.44, "V": 1.81}, "method": "Learned potentials made this structure. NEP89 quenched the two films, and PET-MAD relaxed them, and then, with every mass set to 25 u, melted the middle of the stack at 5000 K, held it at 3200 K for 4.5 ps, cooled it to 1400 K in 9 ps and then to 100 K, and relaxed it. r²SCAN at 500 eV (PAW, Γ point, dipole correction) then relaxed it for up to 12 steps, towards 0.12 eV/Å. Atoms tagged 0 stayed where the potentials put them, and those tagged 2 moved as one body. The undoped stacks' and crystalline oxides' values were calculated beforehand in the DFT code, with the same PAW files. A threshold shift is the vacuum step of a blank, which is the same stack with a layer of HfO₂, less this stack's.", "check_against_measurements": "This method missed its check: for six elements, differences between mean shifts were 0.32 V off, where 0.25 was allowed and predicting no change gives 0.44. That supports a large change's direction, and not its size. The other quantities are unchecked. No measured shift was compared for Pa. No measured shift was compared for V.", "limits": "There is no silicon channel, gate metal or fixed charge, and the layer was put at the interface by hand. The potentials have no explicit long-range electrostatics. PET-MAD's energies favour large dipoles more than r²SCAN's do, so it probably exaggerates differences between layers. The slab's free faces can set its gap. The melt's height is fixed by an assumed volume for each oxide, which the added thickness mostly repeats.", "note": "This is one small glass. Its step scatters from glass to glass by 0.6 to 1.2 V, depending on the layer, so only the mean of many is a prediction. A state's shares are as the DFT code divides it among the atoms, and another division would give other shares.", "zero_of_the_shifts": "The blank only adds HfO₂ to HfO₂, which should shift nothing, yet its vacuum step lies 0.26 ± 0.05 V from that of the stack with no layer, for an unknown cause. So the zero of these shifts is unsure by about that much, and those from the blank were mostly more negative than the measured ones.", "threshold_shift_of_all_cells_V": {"mean": -0.267, "standard_error": 0.06, "cells": 127, "mean_from_the_stack_with_no_layer": -0.001}, "r2SCAN": {"vacuum_step_hafnia_less_silica_eV": -1.043, "slab_gap_eV": 2.333, "highest_filled_state_shares": {"O": 0.95, "Si": 0.0, "Hf": 0.04, "Pa": 0.0, "V": 0.0}, "lowest_empty_state_shares": {"O": 0.25, "Si": 0.0, "Hf": 0.01, "Pa": 0.22, "V": 0.52}, "threshold_shift_V": -0.786, "largest_force_left_eV_per_angstrom": 0.431, "dopants": {"Pa": {"effective_coordination_number": 5.38, "oxygen_bond_angstrom": 2.17, "share_of_its_oxygens_on_Si": 0.21, "share_of_its_oxygens_on_Hf": 0.67}, "V": {"effective_coordination_number": 3.78, "oxygen_bond_angstrom": 1.702, "share_of_its_oxygens_on_Si": 0.25, "share_of_its_oxygens_on_Hf": 0.25}}, "Si_O_Si_bridges": 42, "oxygens_on_one_Si": 12, "O_O_bonds": 0}, "structure_from_the_learned_potentials": {"cell_angstrom": [10.5, 10.5, 30.0], "elements": "O O Si O O Si O O O O Si Si O Si O O Si Si Si O Si O O O Si Si O O O O Si Si O O O O Si O O O O O Si O Si Si O Si O O O O Si O O O O O O O O Si O Si Si Si O O Si O O O O O Hf O O O O O O Hf Hf Hf Hf O Hf Hf O O O O O O O Hf O Hf O O O O O O Hf O Hf Hf O O Hf O Hf O O O O O Hf Hf Hf O O Hf O O O Hf O O O Hf Hf O O Hf O O O O Hf Hf O O O O Pa O O O O O O V O O O Pa O Pa O Pa O O V Pa O Pa O O O O", "tags": "1001110011011110011100101001010001101000000101000011000101100111111101012112212121111221111122222121122112221122212211111111222211122122121122221111111111111111111111111111", "positions_angstrom": [[1.978, 5.091, 12.183], [4.109, 6.675, 7.549], [1.584, 4.051, 8.072], [0.286, 8.687, 10.53], [5.036, 7.192, 10.736], [1.026, 4.003, 12.959], [2.352, 7.379, 5.796], [8.678, 5.124, 7.689], [3.896, 1.533, 10.633], [8.852, 3.534, 9.779], [1.629, 8.667, 6.516], [3.343, 2.994, 14.39], [6.5, 5.275, 11.602], [1.684, 8.455, 9.74], [9.07, 1.112, 16.554], [1.655, 8.47, 8.143], [7.398, 9.168, 8.605], [2.453, 5.421, 10.666], [7.7, 8.959, 11.571], [0.331, 0.924, 18.592], [3.836, 0.393, 6.374], [2.869, 3.189, 7.604], [3.669, 4.39, 15.14], [0.127, 3.354, 7.908], [4.38, 1.536, 12.199], [7.943, 5.652, 6.325], [7.91, 9.407, 5.505], [9.006, 5.068, 11.943], [6.96, 10.434, 7.685], [2.255, 7.008, 10.264], [5.672, 6.67, 7.969], [6.789, 10.482, 6.064], [5.194, 10.15, 5.824], [2.471, 9.88, 9.969], [3.64, 8.53, 12.455], [5.534, 3.272, 6.73], [7.792, 6.074, 12.218], [0.074, 8.82, 6.028], [6.182, 8.06, 8.664], [6.534, 6.389, 6.638], [7.602, 4.289, 5.453], [2.514, 9.981, 6.122], [3.943, 3.288, 6.375], [4.913, 9.743, 10.249], [9.007, 8.393, 6.231], [4.889, 8.62, 11.442], [3.984, 0.674, 7.98], [2.973, 6.073, 6.543], [8.116, 2.613, 7.356], [3.692, 1.853, 5.62], [0.183, 3.217, 11.833], [1.656, 4.461, 9.646], [9.042, 3.619, 8.204], [3.614, 4.779, 5.721], [7.008, 1.477, 5.42], [3.989, 4.9, 10.619], [8.846, 6.849, 5.678], [1.833, 2.847, 13.834], [8.134, 2.56, 12.001], [8.65, 8.45, 7.829], [5.913, 5.393, 8.937], [3.803, 0.243, 9.597], [10.227, 0.87, 10.489], [9.19, 3.581, 11.34], [3.936, 0.744, 16.77], [5.4, 5.645, 10.492], [6.249, 8.937, 12.287], [4.228, 2.939, 13.018], [7.038, 2.917, 6.19], [7.759, 9.626, 10.09], [1.665, 5.462, 7.294], [8.135, 7.418, 11.37], [0.45, 5.971, 24.574], [2.806, 4.084, 19.04], [0.436, 0.695, 20.578], [8.091, 7.712, 22.565], [5.37, 0.717, 22.76], [6.643, 5.04, 20.053], [8.135, 2.46, 24.519], [4.259, 9.625, 20.909], [0.445, 2.471, 24.579], [8.073, 7.098, 15.58], [7.027, 6.605, 18.604], [4.746, 4.475, 19.66], [7.212, 1.346, 17.861], [0.443, 9.474, 24.58], [6.843, 4.212, 24.147], [2.821, 8.082, 20.344], [0.983, 7.988, 17.146], [9.556, 2.114, 14.179], [3.823, 1.914, 15.593], [1.411, 6.649, 19.719], [8.091, 4.209, 22.561], [8.135, 9.457, 24.525], [5.37, 4.217, 22.757], [1.592, 7.722, 24.151], [0.12, 0.719, 22.763], [7.566, 9.732, 20.369], [2.84, 7.728, 22.564], [9.837, 5.552, 20.971], [5.017, 6.054, 18.099], [8.09, 0.708, 22.567], [5.37, 7.72, 22.759], [0.842, 0.158, 15.512], [1.467, 2.637, 18.307], [0.118, 7.721, 22.764], [4.255, 2.467, 23.046], [6.841, 7.712, 24.15], [9.469, 9.738, 20.919], [5.344, 3.278, 17.989], [1.59, 0.722, 24.154], [8.14, 5.956, 24.52], [9.506, 2.466, 23.048], [4.451, 2.592, 20.72], [5.694, 2.465, 24.574], [2.886, 9.473, 24.524], [9.774, 6.271, 16.175], [9.511, 2.414, 20.984], [10.442, 6.236, 18.175], [4.502, 7.866, 17.03], [8.533, 4.082, 20.183], [8.649, 5.425, 18.625], [6.398, 0.806, 19.909], [4.428, 0.803, 19.808], [2.841, 4.22, 22.561], [2.891, 5.972, 24.515], [2.888, 2.475, 24.522], [9.508, 5.966, 23.048], [1.61, 2.363, 20.433], [9.109, 7.818, 18.373], [7.148, 5.457, 16.514], [9.504, 9.468, 23.051], [6.839, 0.712, 24.151], [3.706, 9.808, 16.057], [5.697, 5.965, 24.571], [4.258, 5.968, 23.042], [3.818, 5.918, 20.848], [0.12, 4.216, 22.763], [8.191, 10.219, 18.518], [0.188, 4.125, 19.03], [1.595, 4.219, 24.149], [4.253, 9.469, 23.049], [5.693, 9.465, 24.577], [2.841, 0.726, 22.567], [1.162, 7.877, 14.053], [6.692, 3.754, 14.222], [7.42, 1.81, 13.762], [8.722, 9.896, 12.423], [0.987, 10.422, 12.655], [3.526, 0.547, 13.174], [0.331, 4.881, 14.102], [7.635, 6.546, 13.754], [6.732, 8.074, 19.868], [10.376, 1.595, 15.582], [3.611, 8.491, 18.611], [3.014, 1.235, 18.06], [0.767, 2.78, 16.422], [2.452, 9.464, 13.983], [6.678, 1.874, 15.91], [5.759, 4.002, 16.097], [8.016, 2.835, 18.689], [1.496, 6.2, 15.355], [1.607, 9.611, 20.381], [5.25, 0.508, 17.728], [10.311, 10.138, 11.468], [10.04, 9.456, 17.341], [5.925, 1.131, 12.45], [1.47, 4.683, 20.682], [8.895, 8.919, 15.696], [3.441, 7.245, 15.505], [6.527, 7.876, 16.854], [1.545, 5.332, 17.133]]}, "structure_after_r2SCAN": {"cell_angstrom": [10.5, 10.5, 30.0], "elements": "O O Si O O Si O O O O Si Si O Si O O Si Si Si O Si O O O Si Si O O O O Si Si O O O O Si O O O O O Si O Si Si O Si O O O O Si O O O O O O O O Si O Si Si Si O O Si O O O O O Hf O O O O O O Hf Hf Hf Hf O Hf Hf O O O O O O O Hf O Hf O O O O O O Hf O Hf Hf O O Hf O Hf O O O O O Hf Hf Hf O O Hf O O O Hf O O O Hf Hf O O Hf O O O O Hf Hf O O O O Pa O O O O O O V O O O Pa O Pa O Pa O O V Pa O Pa O O O O", "tags": "1001110011011110011100101001010001101000000101000011000101100111111101012112212121111221111122222121122112221122212211111111222211122122121122221111111111111111111111111111", "positions_angstrom": [[1.956, 5.126, 12.156], [4.109, 6.675, 7.549], [1.584, 4.051, 8.072], [0.324, 8.691, 10.548], [5.035, 7.177, 10.716], [1.031, 3.925, 12.801], [2.352, 7.379, 5.796], [8.678, 5.124, 7.689], [3.997, 1.516, 10.652], [8.77, 3.514, 9.757], [1.629, 8.667, 6.516], [3.387, 3.027, 14.299], [6.534, 5.302, 11.608], [1.711, 8.478, 9.734], [8.987, 1.402, 16.352], [1.655, 8.47, 8.143], [7.398, 9.168, 8.605], [2.484, 5.447, 10.636], [7.686, 8.98, 11.534], [0.236, 1.129, 18.431], [3.836, 0.393, 6.374], [2.869, 3.189, 7.604], [3.604, 4.485, 14.98], [0.127, 3.354, 7.908], [4.52, 1.463, 12.208], [7.943, 5.652, 6.325], [7.91, 9.407, 5.505], [9.085, 5.171, 11.826], [6.96, 10.434, 7.685], [2.298, 7.024, 10.239], [5.672, 6.67, 7.969], [6.789, 10.482, 6.064], [5.194, 10.15, 5.824], [2.475, 9.918, 9.952], [3.604, 8.527, 12.39], [5.534, 3.272, 6.73], [7.84, 6.137, 12.158], [0.074, 8.82, 6.028], [6.182, 8.06, 8.664], [6.534, 6.389, 6.638], [7.602, 4.289, 5.453], [2.514, 9.981, 6.122], [3.943, 3.288, 6.375], [4.912, 9.713, 10.223], [9.007, 8.393, 6.231], [4.887, 8.599, 11.419], [3.984, 0.674, 7.98], [2.973, 6.073, 6.543], [8.116, 2.613, 7.356], [3.692, 1.853, 5.62], [0.166, 3.205, 11.667], [1.685, 4.469, 9.639], [9.042, 3.619, 8.204], [3.614, 4.779, 5.721], [7.008, 1.477, 5.42], [4.009, 4.891, 10.656], [8.846, 6.849, 5.678], [1.933, 2.818, 13.617], [8.042, 2.776, 12.046], [8.65, 8.45, 7.829], [5.913, 5.393, 8.937], [3.831, 0.249, 9.592], [10.147, 0.849, 10.479], [9.16, 3.653, 11.288], [3.875, 0.854, 16.725], [5.422, 5.639, 10.496], [6.242, 8.918, 12.267], [4.423, 2.88, 13.046], [7.038, 2.917, 6.19], [7.728, 9.687, 10.075], [1.665, 5.462, 7.294], [8.096, 7.446, 11.239], [0.432, 6.152, 24.418], [2.798, 4.228, 18.85], [0.394, 0.888, 20.419], [8.072, 7.894, 22.409], [5.352, 0.898, 22.604], [6.597, 5.24, 19.851], [8.116, 2.642, 24.364], [4.286, 9.77, 20.741], [0.427, 2.652, 24.423], [8.139, 7.338, 15.495], [7.01, 6.78, 18.391], [4.706, 4.575, 19.547], [7.088, 1.665, 17.827], [0.425, 9.655, 24.425], [6.824, 4.393, 23.991], [2.757, 8.254, 20.206], [0.769, 8.446, 17.507], [9.61, 2.166, 13.966], [3.754, 2.013, 15.561], [1.353, 6.85, 19.624], [8.072, 4.391, 22.406], [8.116, 9.638, 24.37], [5.351, 4.398, 22.601], [1.574, 7.904, 23.996], [0.102, 0.9, 22.607], [7.477, 9.972, 20.275], [2.822, 7.909, 22.409], [9.882, 5.717, 20.857], [4.996, 6.019, 17.724], [8.072, 0.89, 22.411], [5.351, 7.901, 22.603], [0.761, 0.336, 15.462], [1.414, 2.811, 18.15], [0.1, 7.903, 22.609], [4.236, 2.649, 22.89], [6.823, 7.894, 23.994], [9.413, 9.931, 20.721], [5.429, 3.334, 17.958], [1.572, 0.903, 23.999], [8.121, 6.138, 24.364], [9.487, 2.647, 22.893], [4.395, 2.782, 20.61], [5.675, 2.646, 24.418], [2.868, 9.654, 24.369], [9.979, 6.499, 15.882], [9.499, 2.639, 20.833], [10.485, 6.559, 17.95], [4.375, 7.996, 16.777], [8.508, 4.334, 20.076], [8.717, 5.775, 18.649], [6.34, 1.077, 19.808], [4.36, 0.974, 19.71], [2.823, 4.401, 22.405], [2.873, 6.153, 24.359], [2.87, 2.656, 24.367], [9.489, 6.147, 22.892], [1.555, 2.57, 20.258], [8.735, 7.905, 17.619], [7.274, 5.609, 16.459], [9.485, 9.65, 22.896], [6.821, 0.893, 23.996], [3.616, 9.92, 16.01], [5.679, 6.147, 24.415], [4.24, 6.15, 22.887], [3.747, 6.041, 20.671], [0.101, 4.398, 22.607], [8.092, 10.476, 18.407], [0.232, 4.389, 18.808], [1.577, 4.4, 23.994], [4.235, 9.65, 22.894], [5.674, 9.646, 24.422], [2.822, 0.907, 22.412], [1.067, 7.944, 13.948], [6.685, 4.033, 14.257], [7.356, 2.117, 13.824], [8.779, 9.818, 12.385], [1.028, 10.492, 12.639], [3.622, 0.498, 13.159], [0.278, 4.725, 13.969], [7.751, 6.642, 13.684], [6.787, 8.295, 19.626], [10.372, 1.811, 15.427], [3.674, 8.423, 18.503], [2.955, 1.365, 17.998], [0.792, 3.032, 16.228], [2.426, 9.462, 13.914], [6.552, 2.193, 15.871], [5.707, 4.349, 16.121], [8.065, 3.111, 18.543], [1.502, 6.106, 15.01], [1.649, 9.869, 20.242], [5.195, 0.614, 17.648], [10.325, 10.134, 11.471], [9.814, 9.776, 17.14], [6.069, 1.089, 12.479], [1.438, 4.861, 20.515], [8.802, 9.206, 15.392], [3.271, 7.462, 15.216], [6.328, 7.972, 16.505], [1.663, 5.824, 16.979]]}, "run_times": ["melt and quench of 2 cells with the learned potential PET-MAD, 64 runs (172 atoms): 1,989 to 6,439 s each on 4 vCPUs (AMD EPYC, Intel Xeon).", "r²SCAN relaxation, 128 runs (172 atoms): 423 to 2,079 s each on 16 vCPUs (AMD EPYC, Intel Xeon).", "HSE06 single point, 4 runs (172 atoms): 623 to 1,666 s each on 16 vCPUs (AMD EPYC, Intel Xeon)."]}